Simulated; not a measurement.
{"formula": "Ca2MgIr2Sn3", "space_group": "Cm", "property": "optical response and colour of a metal", "method": {"name": "r²SCAN", "program": "dft", "known_error": "In our tests on 21 metals, its reflectance near 633 nm missed the measured one by 4 percentage points in the median, but by 19 to 28 in copper, TiN and AuAl₂, and in an earlier test by 38 in VN."}, "notes": ["The spectrum is that of independent particles, without local fields or spin–orbit coupling. The free electrons' damping isn't calculated, but taken as 0.1 eV. The transitions between bands are smeared by 0.1 eV, and their lifetimes, which would smooth peaks and dips, are left out.", "A reflectance is a flat surface's at normal incidence, and the colour is that of its mirror reflection in daylight. They and ε are means over polarisations. The film is free-standing and has that mean ε, and the sunlight is AM1.5G. The sphere is far smaller than the wavelength, and a value for a range is a mean over photon energy.", "The lowest plasmon is taken as the first energy at which ε₁ rises through zero with an ε₂ under 2, or under 5 if that zero is sharp. The strongest peak of energy loss can lie far higher. Over 8 eV ε₁ often grazes zero, so the plasmon can be many eV wide, and another zero could have counted. Its energy hasn't been tested against measurement."], "structure": {"cell": {"a": 10.621, "b": 4.377, "c": 7.647, "beta": 90.49}, "sites": [["Ca", "2a", 0, 0, 0], ["Ca", "2a", 0.1323, 0, 0.5022], ["Mg", "2a", 0.4094, 0, 0.3038], ["Ir", "2a", 0.2799, 0, 0.9929], ["Ir", "2a", 0.8539, 0, 0.5104], ["Sn", "2a", 0.4212, 0, 0.6962], ["Sn", "2a", 0.7132, 0, 0.8049], ["Sn", "2a", 0.722, 0, 0.2064]], "relaxed_in": "r²SCAN", "starting_structure": "a calculated one from the Open Quantum Materials Database"}, "values": {"unscreened_plasma_energy_of_free_electrons_eV": 3.79, "least_unscreened_plasma_energy_over_polarisations_eV": 2.93, "polarisation_of_plasmon_and_onset": "in the direction in which the crystal conducts best", "lowest_plasmon_eV": 14.65, "interband_onset_eV": null, "reflectance_percent": {"450 nm": 42, "550 nm": 44, "633 nm": 45, "650 nm": 46}, "permittivity_at_633_nm": {"ε1": 1.3, "ε2": 11}, "interband_ε2": {"0.5 eV": 61, "0.75 eV": 43, "1 eV": 25, "1.25 eV": 18, "1.5 eV": 18, "2 eV": 11, "3 eV": 11, "5 eV": 7.2}, "colour_CIELAB": {"L*": 72, "a*": 0, "b*": 2, "C*": 2}, "sunlight_absorbed_by_an_opaque_piece_percent": 46, "daylight_through_a_10_nm_film_percent": 35, "width_of_hyperbolic_range_eV": 0.0, "absorption_of_a_small_sphere_in_water_um2_per_um3": {"400 to 700 nm": 19, "700 to 1350 nm": 7.1}, "mean_interband_ε2_from_800_to_2500_nm": 31}, "ground_state": {"method": "r²SCAN", "program": "dft", "energy_above_hull_meV_per_atom": 0, "magnetic_order": "none"}, "notes_on_the_results": {"notes": ["The free electrons' plasma energy is 3.79 eV (4.6 along b, 3.6 nearly perpendicular to the ab plane and 2.9 at 4° from a). The plasmon is given for light polarised in the direction in which the crystal conducts best. That polarisation's ε₁ first rises through zero at 2.14 eV, but with an ε₂ of 10 that is too damped to count as a plasmon. The lowest zero that is sharp, or has little loss, is the plasmon at 14.65 eV.", "For light polarised in the direction in which the crystal conducts best, the ε₂ of the transitions between bands is already over 1 at 0.3 eV, the lowest energy that is looked at, so no onset is given. A clear window, in which it stays under 1 just above the plasmon, is looked for only where the plasmon lies under 5 eV.", "At 633 nm, by axis, ε is −2.7 + 9.7i along b, −1.2 + 11i at 7° from c and 7.6 + 13i nearly perpendicular to the bc plane. Depending on the polarisation, the reflectance runs from 40 to 48%, a contrast of 8 points.", "The absorption of a small sphere of it in water has no strong, clear peak between 0.5 and 5 eV, but rises to 59 μm² per μm³ by 5 eV. The sphere's plasmon needs ε₁ near −3.5 and a small ε₂.", "From 3.55 eV to 5.64 eV, ε₁ is negative for one polarisation and positive for another, and that is the widest of several such stretches. But to count as hyperbolic it has to be larger in size than ε₂ in both, and no such range is 0.05 eV wide. Within that stretch it comes nearest at 4.48 eV, where ε is −2.2 + 6.9i nearly perpendicular to the ab plane and 1.8 + 7.6i along b."]}, "run_times": {"this_property": ["r²SCAN single point with independent-particle optics (8 atoms, 320 k-points, 71 empty bands): 91 min on 4 vCPUs (AMD EPYC)."]}}